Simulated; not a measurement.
{"formula": "CoGeTe", "space_group": "Pbca", "property": "self-trapping of a carrier as a small polaron", "of": {"carrier": "hole"}, "method": {"name": "r²SCAN supercell at one k-point, searched from several distortions in PBEsol, with the carrier's self-interaction avoided by taking its energy from an orbital of the distorted, neutral cell and its forces from a run with a twentieth of it", "program": "VASP 6.6.1, with our DFT code for the permittivities", "known_error": "In 34 cases in oxides and halides, of which only three were free holes, it agreed with measurement on whether a carrier traps itself."}, "notes": ["The values leave out spin–orbit coupling."], "caution": "The crystal's structure or ground state is in some doubt; see the notes after the results.", "values": {"trapping_energy_eV": 0.0}, "structure": {"cell": {"a": 6.168, "b": 6.208, "c": 11.128}, "sites": [["Co", "8c", 0, 0.1105, 0.1108], ["Ge", "8c", 0.1631, 0.2256, 0.9315], ["Te", "8c", 0.1184, 0.0093, 0.6755]], "relaxed_in": "r²SCAN", "starting_structure": "a calculated one from the Materials Project"}, "ground_state": {"method": "r²SCAN", "program": "our DFT code", "energy_above_hull_meV_per_atom": 18, "magnetic_order": "none"}, "notes_on_the_results": {"notes": ["The supercell has 96 atoms, and its images lie 12.4 Å apart. In that cell, at one mean-value k-point, away from Γ, VASP relaxed four starting distortions with PBEsol, in which none bound the hole, and then the likeliest of them with r²SCAN. In r²SCAN, at that k-point, the undistorted cell's highest filled orbital is 56% on Co, 25% on Te and 19% on Ge, counting only what lies within spheres about the atoms.", "No self-trapped hole was found. From the likeliest starting structure it spread too far to count as localised in both functionals, even when the forces that it exerts on the atoms were artificially increased. So the trapping energy is given as 0. A large polaron, wider than the cell, isn't ruled out.", "A starting distortion around a single atom was calculated for Co, Te and Ge. Co is kept low-spin, though a hole may really make it high-spin.", "The remaining notes are on the crystal's structure and ground state.", "The ground state's band edges weren't searched for again with spin–orbit coupling, so its gap with that may be too wide.", "In r²SCAN, a gap as narrow as this crystal's is often half the real one, or less."]}, "run_times": {"this_property": ["Our DFT code, r²SCAN single point (24 atoms, 24 k-points): 14 s on 4 vCPUs (AMD EPYC).", "Our DFT code, r²SCAN DFPT permittivity and Born charges with their ground state (24 atoms, 18 k-points): 14 min on 16 vCPUs (AMD EPYC).", "Our DFT code, r²SCAN DFPT Γ-point phonons with their ground state (24 atoms, 18 k-points): 1.7 h on 16 vCPUs (AMD EPYC)."]}}